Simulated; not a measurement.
{"formula": "PuS2Cl2", "space_group": "C2/m", "property": "Bader charges", "method": {"name": "r²SCAN+rVV10, with Bader's analysis of the density", "program": "our DFT code", "known_error": "In our tests on over 100 crystals, our DFT code's and VASP's mean charges of an element differed by 0.01 e in the median, and by about 0.3 e at most, in perchlorates, where our DFT code's match a calculation with all the electrons."}, "notes": ["A Bader charge is not an oxidation state: in a salt it's usually smaller, and in an alloy it also counts how the atoms share the space.", "Our own script averages the atoms' charges, and gives any maximum of the density on a bond between two like atoms of a non-metal or metalloid to those atoms.", "The values leave out spin–orbit coupling.", "The remaining notes are on the crystal's structure and ground state.", "A partly filled 5f shell has several states in r²SCAN, and a calculation can end in one that is up to 0.1 eV per atom above the lowest, with another gap and another ranking of the magnetic orders.", "r²SCAN puts the filled 5f levels of plutonium too high and the empty ones too low, so the real gap may be much wider than r²SCAN's, as it was by 1.5 to 2 eV in our tests of three dioxides.", "r²SCAN+rVV10 can choose the wrong magnetic order, or give one to a crystal that really has none."], "caution": "The crystal's structure or ground state is in some doubt; see the notes after the results.", "values": {"mean_charges_e": {"Pu": 2.05, "S": -0.38, "Cl": -0.64}, "mean_basin_volumes_Å3": {"Pu": 17.9, "S": 27.0, "Cl": 29.4}}, "structure": {"cell": {"a": 6.846, "b": 12.557, "c": 6.69, "beta": 113.5}, "sites": [["Pu", "4g", 0, 0.1505, 0], ["S", "4i", 0.13, 0, 0.3277], ["S", "4i", 0.3233, 0, 0.1619], ["Cl", "8j", 0.2718, 0.3011, 0.2453]], "relaxed_in": "r²SCAN+rVV10", "starting_structure": "a calculated one from the Alexandria database"}, "ground_state": {"method": "r²SCAN+rVV10", "program": "our DFT code", "energy_above_hull_meV_per_atom": 51, "magnetic_order": "antiferromagnetic", "kind_of_order_is_decided_in_this_method": false}, "notes_on_the_results": {"notes": ["The remaining notes are on the crystal's structure and ground state.", "The ground state's moments on plutonium are the spins alone, without the orbital moments that spin–orbit coupling brings. The real moments on plutonium, and their order, may be quite different, or they may vanish.", "The magnetic order is undecided, since the lowest states are too close to rank with confidence.", "The gap depends on the order: in r²SCAN+rVV10 and on the same k-points, another state, with a net moment of 4.0 μB per formula unit, has a gap that is 0.10 eV narrower."]}, "run_times": {"this_property": ["Our DFT code, r²SCAN+rVV10 single point with Bader charges (20 atoms, 90 k-points, spin-polarised): 6.7 min on 16 vCPUs (Intel Xeon)."]}}